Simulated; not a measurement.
{"formula": "CsYZnTe3", "space_group": "Cmcm", "property": "relaxed structure and formation energy", "method": {"name": "r²SCAN+rVV10", "program": "dft", "known_error": "On compounds with a large volume per atom in our tests, it missed measured formation enthalpies by 0.06 eV per atom and volumes by 1.7% on average. Its competing phases and elements may have used any of our builds. Put on one zero, their energies agreed within 0.13 meV per atom in nine of ten, but about one magnetic run in fifty ended in another state."}, "notes": ["A learned potential took the relaxation's first steps, and DFT finished it. No distortion of lower symmetry was looked for, except any that an order of spins or orbitals brings, so the crystal may be unstable against one.", "The values with spin–orbit coupling rest on a further run, with no atom moved. All the others leave it out.", "The hull is built from a list of measured and predicted phases of these elements, in the same method. Most of those were relaxed by a learned potential and then loosely by DFT, which in a few left the potential's cell as it was.", "In our tests the cohesive energies of 22 transition metals missed by 0.4 eV per atom on average, and a compound carries its elements' errors in proportion.", "A label such as Te1 counts that element's sites, in the structure's order.", "The formation energy is relative to bcc Cs, hcp Y (ferromagnetic in r²SCAN+rVV10, unlike the real metal; the moments lower that metal by about 40 meV per Y atom), hcp Zn and trigonal Te.", "Our list of phases has no other structure of this formula, so none was compared.", "The gap in r²SCAN+rVV10 is typically 20 to 30% too narrow, by our tests.", "With spin–orbit coupling a gap in r²SCAN+rVV10 is usually too narrow, so it needn't be nearer the real one than the gap without."], "values": {"formation_energy_eV_per_atom": -1.314, "energy_above_hull_meV_per_atom": 0, "cohesive_energy_eV_per_atom": 3.7, "band_gap_eV": 1.73, "gap_is_direct": true, "least_direct_gap_eV": 1.73, "density_g_per_cm3": 5.21, "volume_Å3_per_atom": 35.57, "magnetic_order": "none", "formation_energy_with_spin_orbit_eV_per_atom": -1.306, "band_gap_with_spin_orbit_eV": 1.52, "least_direct_gap_with_spin_orbit_eV": 1.52, "dimensions_of_bonding": 3, "is_polar": false, "nearest_neighbours_Å": {"Zn–Te": 2.63, "Y–Te": 3.07, "Cs–Te": 3.81}, "neighbours": {"Cs": "8 Te (2 at 3.81, 4 at 3.84 and 2 at 4.11 Å)", "Y": "6 Te (2 at 3.07 and 4 at 3.08 Å) [YTe₆ octahedron]", "Zn": "4 Te (2 at 2.63 and 2 at 2.74 Å) [ZnTe₄ tetrahedron, angles 106 to 117°]", "Te1": "2 Zn at 2.74 Å (106° apart), 2 Y at 3.07 Å and 2 Cs at 3.81 Å", "Te2": "1 Zn at 2.63 Å, 2 Y at 3.08 Å and 3 Cs (2 at 3.84 and 1 at 4.11 Å)"}, "shortest_distances_of_other_pairs_Å": {"Y–Zn": 3.71}, "lowest_mixture_of_other_formulas": [{"formula": "CsYTe2", "space_group": "P6_3/mmc", "share_of_atoms": 0.667, "formation_energy_eV_per_atom": -1.673, "structure_is_by_analogy": true}, {"formula": "ZnTe", "space_group": "F-43m", "share_of_atoms": 0.333, "formation_energy_eV_per_atom": -0.534, "structure_is_from": "the Materials Project"}], "energy_above_that_mixture_meV_per_atom": -20}, "measured": ["Measured at 153 K: a = 4.386 Å, b = 16.712 Å and c = 11.610 Å (Yao et al., Inorganic Chemistry, 2004; COD 4312038). The relaxed volume is 0.3% larger. In the measured cell, the relaxed fractional coordinates put every atom within 0.02 Å of its measured place.", "Measured: density 5.229 g/cm³ (orthorhombic, 153 K, X-ray density).", "Measured: density 5.229 g/cm³ (orthorhombic, 153 K, calculated from X-ray cell).", "Measured: volume 35.46 Å³/atom (153 K, diffraction)."], "structure": {"cell": {"a": 4.385, "b": 16.731, "c": 11.638}, "sites": [["Cs", "4c", 0, 0.2557, 0.25], ["Y", "4a", 0, 0, 0], ["Zn", "4c", 0, 0.5404, 0.25], ["Te", "4c", 0, 0.9419, 0.25], ["Te", "8f", 0, 0.3768, 0.5574]], "relaxed_in": "r²SCAN+rVV10", "before_relaxation": {"source": "a measured one from the Crystallography Open Database", "space_group": "Cmcm", "cell": {"a": 4.386, "b": 16.712, "c": 11.61}, "sites": [["Cs", "4c", 0, 0.2557, 0.25], ["Y", "4a", 0, 0, 0], ["Zn", "4c", 0, 0.54, 0.25], ["Te", "4c", 0, 0.9412, 0.25], ["Te", "8f", 0, 0.3773, 0.5564]]}}, "notes_on_the_results": {"notes": ["Through its 6 Te, Y shares edges with 2 Y and 4 Zn, and corners with 2 Y (Y–Te–Y 143°). Through its 4 Te, Zn shares edges with 4 Y, and corners with 2 Zn (Zn–Te–Zn 106°). That count leaves out Cs.", "No moments survive from a start with parallel spins.", "The band gap is direct, at Γ. The conduction bands are as low at the zone-boundary point k = (0, 1, 0), to within 0.01 eV. Here k is in the reciprocal axes of the conventional cell."]}, "run_times": {"relaxation_and_ground_state": ["r²SCAN+rVV10 single point, 2 runs (12 atoms): 7 s (20 k-points) and 10 s (24 k-points, spin-polarised) on 4 vCPUs (AMD EPYC 9R45).", "r²SCAN+rVV10 relaxation (12 atoms, 24 k-points, 7 steps): 19 s on 4 vCPUs (Intel Xeon 6975P-C).", "r²SCAN+rVV10 relaxation (12 atoms, 120 k-points, 3 steps): 4 s on one H100 GPU.", "r²SCAN+rVV10 single point with band energies, 2 runs (12 atoms, 24 k-points): 15 s (bands at 8 k-points) and 30 s (bands at 48 k-points) on 4 vCPUs (Intel Xeon).", "r²SCAN+rVV10+SOC single point with band energies (12 atoms, 20 k-points, bands at 7 k-points): 68 s on 4 vCPUs (Intel Xeon Platinum 8259CL).", "r²SCAN+rVV10+SOC single point with band energies (12 atoms, 20 k-points, with a search for the band edges over many further k-points): 17 s on 16 vCPUs (AMD EPYC).", "Together these used 14 vCPU-minutes and 4 s of an H100."]}}